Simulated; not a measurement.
{"formula": "Ag3Sc3TiS8", "space_group": "R-3m", "property": "phonon spectrum", "method": {"name": "harmonic phonons by finite displacements in r²SCAN", "program": "Our DFT code for the forces and phonopy 4.13 for the dynamical matrices, with our own scripts for the force constants, their interpolation and the sums", "known_error": "In our tests of r²SCAN, 11 of 136 crystals with a measured structure had an imaginary mode, and in 7 crystals whose lowest mode was at 20i to 73i cm⁻¹, VASP's lay within 9 cm⁻¹ of it. Those tests had phonopy's usual interpolation, and not this one, which hasn't been tested against measurement. It's least sure for the softest sound waves, which it can make too stiff or too soft, above all in layers, chains or molecules."}, "notes": ["The force constants are from frozen waves at 4 distinct wavevectors, on a superlattice that is at least 14 Å across.", "The LO–TO splitting is from Born charges and ε∞ found by perturbation theory in our DFT code with r²SCAN.", "The optical frequencies at Γ are without the shift of the longitudinal modes.", "The zone's boundary is listed only where a wave doubles the cell.", "A negative frequency is an imaginary one.", "Wavevectors q are in the reciprocal axes of the conventional cell.", "The remaining notes are on the crystal's structure and ground state.", "r²SCAN puts Cu's and Ag's filled d levels too high, so such a compound's gap is typically 0.6 to 1.1 eV too narrow, and can close."], "caution": "Some of these results are doubtful; see the notes after them.", "structure": {"cell": {"a": 7.387, "c": 19.266}, "sites": [["Ag", "9d", 0.5, 0, 0.5], ["Sc", "9e", 0.5, 0, 0], ["Ti", "3a", 0, 0, 0], ["S", "6c", 0, 0, 0.258], ["S", "18h", 0.1595, 0.8405, 0.0722]], "relaxed_in": "r²SCAN", "starting_structure": "a calculated one from the Alexandria database"}, "values": {"has_imaginary_modes": true, "most_imaginary_frequency_cm-1": -17, "most_imaginary_at": "Γ", "highest_frequency_cm-1": 367, "optical_frequencies_at_gamma_cm-1": [-17, 24, 24, 36, 36, 39, 39, 45, 66, 88, 88, 97, 121, 121, 130, 169, 169, 186, 201, 201, 202, 202, 208, 208, 211, 212, 219, 219, 227, 227, 232, 266, 280, 280, 299, 306, 309, 309, 317, 322, 322, 326], "highest_longitudinal_frequency_at_gamma_cm-1": 366, "frequencies_at_zone_boundary_cm-1": {"q = (0, 0, 3/2)": [-10, -2, -2, 28, 28, 40, 40, 61, 63, 63, 67, 83, 84, 84, 107, 116, 116, 127, 166, 166, 170, 198, 198, 206, 206, 216, 216, 222, 223, 223, 226, 240, 240, 243, 263, 279, 279, 294, 298, 300, 306, 306, 309, 309, 367], "q = (0, 1/2, 1)": [7, 17, 18, 27, 29, 44, 55, 56, 59, 72, 82, 93, 97, 100, 111, 134, 164, 166, 167, 173, 191, 196, 199, 202, 206, 211, 218, 230, 239, 247, 248, 256, 259, 261, 270, 278, 278, 287, 289, 291, 300, 309, 310, 317, 319], "q = (1/2, 0, 1/2)": [10, 22, 23, 35, 41, 44, 54, 55, 61, 69, 71, 76, 77, 88, 101, 138, 163, 165, 167, 171, 191, 192, 204, 214, 215, 218, 220, 228, 236, 246, 248, 250, 251, 258, 263, 274, 277, 280, 283, 291, 297, 298, 299, 344, 352]}, "dispersion_cm-1": {"(ζ, 0, 0)": {"ζ = 0": [-17, 0, 0, 0, 24, 24, 36, 37, 39, 39, 45, 66, 88, 97, 108, 121, 126, 130, 169, 186, 197, 201, 202, 202, 208, 208, 210, 211, 212, 219, 219, 227, 232, 266, 280, 280, 299, 306, 309, 309, 317, 322, 322, 326, 347], "ζ = 3/4*": [-6, 22, 25, 35, 36, 49, 51, 56, 60, 63, 73, 88, 95, 95, 100, 110, 136, 143, 168, 179, 196, 197, 204, 204, 214, 216, 221, 222, 224, 227, 233, 247, 254, 260, 262, 274, 278, 285, 287, 291, 293, 307, 312, 335, 349], "ζ = 3/2": [7, 17, 18, 27, 29, 44, 55, 56, 59, 72, 82, 93, 97, 100, 111, 134, 164, 166, 167, 173, 191, 196, 199, 202, 206, 211, 218, 230, 239, 247, 248, 256, 259, 261, 270, 278, 278, 287, 289, 291, 300, 309, 310, 317, 319]}, "(ζ, ζ, 0)": {"ζ = 0": [-17, 0, 0, 0, 24, 24, 36, 37, 39, 39, 45, 66, 88, 97, 108, 121, 126, 130, 169, 186, 197, 201, 202, 202, 208, 208, 210, 211, 212, 219, 219, 227, 232, 266, 280, 280, 299, 306, 309, 309, 317, 322, 322, 326, 347], "ζ = 1/3*": [-4, 11, 24, 29, 40, 43, 55, 59, 61, 72, 79, 83, 86, 107, 108, 123, 166, 168, 184, 190, 190, 192, 194, 208, 209, 217, 221, 227, 230, 248, 249, 251, 257, 266, 270, 270, 278, 286, 288, 290, 292, 296, 316, 321, 335], "ζ = 1/2": [7, 17, 18, 27, 29, 44, 55, 56, 59, 72, 82, 93, 97, 100, 111, 134, 164, 166, 167, 173, 191, 196, 199, 202, 206, 211, 218, 230, 239, 247, 248, 256, 259, 261, 270, 278, 278, 287, 289, 291, 300, 309, 310, 317, 319]}, "(0, 0, ζ)": {"ζ = 0": [-17, 0, 0, 0, 24, 24, 36, 36, 39, 39, 45, 66, 88, 88, 115, 121, 121, 130, 169, 169, 186, 201, 201, 202, 202, 208, 208, 211, 212, 219, 219, 227, 227, 232, 266, 280, 280, 299, 306, 309, 309, 320, 322, 322, 366], "ζ = 3/4*": [-14, 10, 10, 28, 28, 38, 38, 52, 52, 53, 55, 67, 86, 86, 112, 119, 119, 129, 168, 168, 176, 198, 198, 205, 205, 211, 211, 216, 225, 225, 227, 228, 228, 230, 264, 280, 280, 297, 303, 307, 307, 310, 316, 316, 366], "ζ = 3/2": [-10, -2, -2, 28, 28, 40, 40, 61, 63, 63, 67, 83, 84, 84, 107, 116, 116, 127, 166, 166, 170, 198, 198, 206, 206, 216, 216, 222, 223, 223, 226, 240, 240, 243, 263, 279, 279, 294, 298, 300, 306, 306, 309, 309, 367]}}, "density_of_states": {"bin_width_cm-1": 20, "percent_of_modes": [3, 7, 8, 5, 6, 3, 2, 2, 4, 6, 11, 7, 7, 8, 9, 4, 4, 1, 0], "percent_imaginary": 1.0}, "mean_frequency_cm-1": null, "zero_point_energy_meV_per_atom": null, "vibrational_entropy_J_per_K_mol_atoms": null, "isochoric_heat_capacity_J_per_K_mol_atoms": null}, "ground_state": {"method": "r²SCAN", "program": "our DFT code", "energy_above_hull_meV_per_atom": 42, "magnetic_order": "none"}, "notes_on_the_results": {"notes": ["For the interpolation, each force constant, apart from the dipoles' part, which is summed by Ewald's method, is shared among its pair's periodic images, with weights that fall as the seventh power of their distance, and the shares are then adjusted to meet Born and Huang's conditions of rotational invariance and zero stress. That leaves the modes at the superlattice's own wavevectors as they were calculated.", "There are imaginary modes at 2 of the 4 wavevectors that were calculated. The lowest calculated mode is 17i cm⁻¹ at Γ. It has 98% of its kinetic energy on Ag, and moves the atoms mostly perpendicular to c. Ag moves furthest. So the crystal would probably distort at 0 K, unless zero-point motion prevents it. Heat can make such a structure stable, which harmonic phonons can't show.", "The sums over the modes don't count as values, since they need every mode to be real. With every imaginary mode, which is 1.0% of all, taken as a real one of the same size, the sums over the zone give a mean frequency of 178 cm⁻¹, a zero-point energy of 33.1 meV per atom, and at 298 K an entropy of 36.8 and a heat capacity of 23.1 J/(K·mol of atoms).", "The dispersion's lines are in the reciprocal axes of the conventional cell, and run from Γ up to the wave that doubles the primitive cell. A point with * is interpolated, which is least sure for the lowest branches, and can make a real mode imaginary, or an imaginary one real. At ζ = 0 the longitudinal modes have their shift for that direction."]}, "run_times": {"this_property": ["Our DFT code, r²SCAN single point (15 atoms, 6×6×6 k-mesh): 25 s on 4 vCPUs (AMD EPYC).", "Our DFT code, r²SCAN single point, 49 runs: from 16 s (15 atoms, 6×6×6 k-mesh) to 85 s (30 atoms, 108 k-points) on 16 vCPUs (AMD EPYC), summing to 46 min.", "Our DFT code, r²SCAN DFPT permittivity and Born charges with their ground state (15 atoms, 108 k-points, further k-points of its own for the field's response): 52 s on 16 vCPUs (AMD EPYC).", "phonopy, phonon spectrum and thermal properties from given force constants (15 atoms): 8 s on 4 vCPUs (Intel Xeon).", "phonopy, phonon spectrum and thermal properties from given force constants (15 atoms): 32 s on 1 vCPU (Intel Xeon).", "phonopy, phonon density of states from given force constants (15 atoms): 11 s on 1 vCPU (Intel Xeon).", "phonopy, phonon dispersion from given force constants (15 atoms): 1 s on 1 vCPU (Intel Xeon).", "Together these used 13 vCPU-hours."]}}